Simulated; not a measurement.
{"formula": "BaIn2Ga2", "space_group": "I4/mmm", "property": "orbital make-up of the electronic states", "method": {"name": "r²SCAN, with Löwdin's projections of the states", "program": "our DFT code", "known_error": "In our tests on 61 crystals, our DFT code and VASP agreed within 0.05 eV on a centre and 1 point on a share nine times in ten, but another choice of orbitals often changes a share by 10 to 60% of itself, and typically moves a centre by 0.1 eV, or by 0.3 for an early metal's d and 0.7 for a metal's p."}, "notes": ["Our DFT code projects the states on free atoms' orbitals, made orthogonal by Löwdin's method, and our own script averages over energy, so counts and shares are approximate.", "A shell's centre is the mean energy of the middle 80% of its filled states, over all its element's atoms, and its marks are the means around their 10% and 90% points. Its count includes its share of the bonds, so a formally empty shell has one too.", "Energies are from the Fermi level, and states are counted down to −17 eV. A shell may have gaps between its marks, so its centre is a mean and needn't be a level. Weight in a distant band can pull a mark far out, and the centre too.", "Densities of states are of both spins, and are converged to about 5%, except beside narrow peaks and in dips. Those at the Fermi level are averaged over about 0.1 eV, so beside a steep edge they take in its tail.", "The rest of the states lies in shells that aren't named, such as most elements' outer s, or in no orbital, as between the atoms. Most metals' empty p shells aren't projected on, so their neighbours' counts and shares take in part of that weight.", "The empty d shell of Ba is projected on for the shares, and not for the counts.", "The d shell of Ba is wide enough to take in part of the neighbours' states, so its weight at the Fermi level can be too high.", "These states are calculated without spin–orbit coupling, which would split Ba 5p and In 5p."], "caution": "The crystal's structure or ground state is in some doubt; see the notes after the results.", "structure": {"cell": {"a": 4.86, "c": 11.314}, "sites": [["Ba", "2a", 0, 0, 0], ["In", "4e", 0, 0, 0.3728], ["Ga", "4d", 0, 0.5, 0.25]], "relaxed_in": "r²SCAN", "starting_structure": "a calculated one from the Alexandria database"}, "values": {"filled_shells": {"Ba 5p": {"electrons_per_atom": 5.9, "centre_eV": -14.04, "lower_mark_eV": -14.1, "upper_mark_eV": -13.6}, "In 5s": {"electrons_per_atom": 1.1, "centre_eV": -5.97, "lower_mark_eV": -8.8, "upper_mark_eV": -2.6}, "In 5p": {"electrons_per_atom": 2.3, "centre_eV": -2.99, "lower_mark_eV": -8.0, "upper_mark_eV": -0.7}, "Ga 4s": {"electrons_per_atom": 1.2, "centre_eV": -5.98, "lower_mark_eV": -8.9, "upper_mark_eV": -1.9}, "Ga 4p": {"electrons_per_atom": 2.2, "centre_eV": -2.89, "lower_mark_eV": -8.0, "upper_mark_eV": -0.6}}, "states_at_the_fermi_level_per_eV_per_atom": 0.34, "mean_states_per_eV_per_atom_in_ranges_from_the_fermi_level": {"−1.5 to 0 eV": 0.44, "−0.3 to 0 eV": 0.29, "0 to 0.3 eV": 0.32, "0 to 1.5 eV": 0.37}, "shares_at_the_fermi_level_percent": {"Ga 4p": 37, "In 5p": 31, "Ba 5d": 15, "Ga 4s": 11, "In 5s": 2, "the rest": 3}, "states_at_the_fermi_level_per_eV_per_atom_of_its_element": {"Ba 5d": 0.26, "In 5s": 0.02, "In 5p": 0.27, "Ga 4s": 0.091, "Ga 4p": 0.32}}, "ground_state": {"method": "r²SCAN", "program": "our DFT code", "energy_above_hull_meV_per_atom": 42, "magnetic_order": "none"}, "notes_on_the_results": {"notes": ["Within 1.5 eV of the Fermi level the density of states, per eV and atom and averaged over about 0.1 eV, is highest (0.76) at +1.40 eV. Within 1.5 eV of the Fermi level it is lowest (0.24) at +0.75 eV.", "The remaining notes are on the crystal's structure and ground state.", "Another structure of this formula, one built by analogy with a form of BaGa₂Al₂, in space group I4/mmm too but with its atoms arranged differently, lies 41 meV per atom below the crystal."]}, "run_times": {"this_property": ["Our DFT code, r²SCAN single point with density of states, 2 runs (5 atoms, 8×8×8 k-mesh, 15×15×15 k-mesh for the density of states): 57 s each on 4 vCPUs (Intel Xeon).", "Of these, the runs added for the analysis of the shells (methods run: r²SCAN) used 3.8 vCPU-minutes.", "Of these, the runs added for the analysis of the Fermi level (methods run: r²SCAN) used 3.8 vCPU-minutes.", "A calculation may also rest on runs that weren't added for it."]}}